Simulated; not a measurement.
{"film": "amorphous SiO₂ of low density", "guest": "Cd", "charge": "0", "method": "Plane-wave PAW DFT in our DFT code, at Γ, in fixed periodic cells with one added atom of the guest. Many starts were proposed by a learned potential, and r²SCAN found every structure here, with a cutoff of 330 eV, coarse grids and a held total spin. Energies are single points at those structures, with a free spin and the program's search for lower electronic states, in r²SCAN, r²SCAN+rVV10 and PBEsol at 570 eV, and in HSE06 and DD-PBE0 at 510 eV. (The cutoffs are smooth, and the program's warnings quote their upper ends, 10% higher.) Another method may prefer another site, spin or path than r²SCAN's. DD-PBE0 is PBE0 with 1/ε∞ of exact exchange, here 0.51. A full shell with a wide gap was tested for a magnetic state only in r²SCAN. There is no spin–orbit coupling, and no thermal or zero-point term. A cell's highest filled and lowest empty Kohn–Sham levels are given where they lie at the guest, shifted for its images, which can put them outside the gap.", "cells": "The film is modelled by 5 periodic cells, with no surface, which were chosen from 12 for a low energy and a wide gap. Each was built from chosen groups, with no dangling bond, by Wooten, Winer and Weaire's bond switching on our own rough springs, at a chosen 1.8 g/cm³, so its chemistry is assumed, and a deposited film has more defects. The learned potential PET-MAD-S 1.6 then relaxed each, with or without a brief anneal, and kept whichever of 60 or more local disturbances lowered it, and r²SCAN+rVV10 relaxed it to zero stress. This record uses 2 of them.", "check_against_measurements": "This film and charge haven't been checked. In the method's main check, which it missed, singly charged ions' barriers in SiO₂ and As₂Se₃ were about a quarter too low. Six looser comparisons were from 56% too low to 31% too high, and four disputed or doubtful measurements were missed by factors of 2 to 9.", "known_errors": "Cells' barriers scatter by a median 21% of their mean. A missed chain leaves a barrier too high, and a missed site too low. Searched twice as hard from another seed, 11 barriers under 2.8 eV moved by a mean of 7% (37% at worst). Higher ones are usually too high: 11 moved by a mean of 12% (39% at worst), mostly downwards. The RPA, at r²SCAN's structures, differed from 113 full shells' barriers by a mean of 4%, and VASP's r²SCAN from 14 barriers by 1%. In cells four times as large, 9 barriers at charge +1 moved by a mean of 1.4%, and 3 other saddles weren't found again. Real films have rarer and deeper traps, and other defects, than a few small cells do.", "film_alone": {"atoms_in_a_cell": {"Si": 36, "O": 72}, "density_g_per_cm3": 1.97, "r²SCAN_permittivity_at_Γ_as_a_median_of_three_cells": {"static": 3.31, "optical": 1.98}, "gap_at_Γ_eV": {"r²SCAN": 6.48, "r²SCAN+rVV10": 6.36, "PBEsol": 5.73, "HSE06": 7.53, "DD-PBE0": 10.99}}, "definitions": "A cell's barrier is the highest top on the lowest chain of hops found that takes the guest from its lowest site to a site at least 10 Å away, and counts from the lowest site. The search, in r²SCAN, pulled the guest from the low sites in many directions, ran elastic bands between some of them, converged the saddles that mattered, and relaxed to both sides of each. The other methods were run only at the first site and r²SCAN's one or two highest tops, so they can miss their own highest. It's that atom's own barrier, with no field and no other defect. The charge is the whole cell's, and the barrier has no correction for its images. The film's strain energy is that of its atoms as they stand, with the guest taken away, over the untouched film. Its lasting change compares the last site with the first, each emptied and relaxed. Two of the film's atoms count as bonded up to 0.33 Å over their covalent radii's sum, unless both are Si, Ge, B or P and they share two or more N, O or C neighbours. A bond is listed as broken or made only if their distance also changes by over 0.5 Å, and a metal's contacts with metals, Si or Ge aren't listed.", "this_charge's_mean_energy_over_the_stablest_at_mid-gap_eV": {"r²SCAN": 0.0, "HSE06": 0.0}, "mean_barrier_eV": {"r²SCAN": 0.41, "r²SCAN+rVV10": 0.37, "PBEsol": 0.36, "HSE06": 0.53, "DD-PBE0": 0.51}, "methods_spread_percent_of_r²SCAN's": 41, "methods_agree_on_the_cells'_order": true, "rates": {"about": "log₁₀ of the rate a second of such a move, from each method's mean barrier, with an assumed prefactor of 10¹³ a second, no field, and the film and the charge unchanged. An error of 0.2 eV is 1.5 powers of ten at 400 °C.", "100 °C": {"r²SCAN": 7.5, "r²SCAN+rVV10": 8.0, "PBEsol": 8.1, "HSE06": 5.8, "DD-PBE0": 6.1, "r²SCAN's_slowest_and_fastest_cells": [6.7, 8.2]}, "400 °C": {"r²SCAN": 9.9, "r²SCAN+rVV10": 10.2, "PBEsol": 10.3, "HSE06": 9.0, "DD-PBE0": 9.2, "r²SCAN's_slowest_and_fastest_cells": [9.5, 10.3]}}, "by_cell": {"cell 1": {"search": "176 pulls and 6 bands met 30 sites and 4 converged saddles, in 4,310 force calls, of which the last 3,578 gained little or nothing.", "barrier_eV": {"r²SCAN": 0.46, "r²SCAN+rVV10": 0.42, "PBEsol": 0.42, "HSE06": 0.58, "DD-PBE0": 0.55}, "r²SCAN": {"lowest_site": {"film's_bonds_changed": "none", "neighbours_Å": "none (the nearest is O at 3.62)", "guest's_Bader_charge_e": 0.09, "cell's_moment_μB": 0, "highest_filled_level": {"over_the_film's_valence_edge_eV": 2.86, "share_on_the_guest": 0.83}, "film's_strain_energy_eV": 0.0, "atoms_within_3.6_Å_of_the_guest_xyz": ""}, "highest_top": {"distance_from_the_lowest_site_Å": 2.7, "film's_bonds_changed_since_then": "none", "neighbours_Å": "none (the nearest is O at 2.87)", "guest's_Bader_charge_e": 0.12, "cell's_moment_μB": 0, "highest_filled_level": {"over_the_film's_valence_edge_eV": 3.43, "share_on_the_guest": 0.74}, "film's_strain_energy_eV": 0.09, "atoms_within_3.6_Å_of_the_guest_xyz": "O -2.54 1.12 -0.75; O 1.79 -1.48 -1.83; O 2.19 -2.12 0.67; O 1.79 -0.31 2.57; O -1.84 2.10 1.57; O 0.50 1.94 2.86; Si -3.09 1.65 0.67; O 0.51 -0.01 -3.55"}, "hops": [{"top_eV": 0.46, "neighbours_at_the_top_Å": "none (the nearest is O at 2.87)", "next_site_eV": 0.03, "neighbours_there_Å": "none (the nearest is O at 3.29)", "guest_moves_Å": 5.4, "film's_largest_move_Å": 0.0}, {"top_eV": 0.15, "neighbours_at_the_top_Å": "none (the nearest is O at 3.10)", "next_site_eV": 0.06, "neighbours_there_Å": "none (the nearest is O at 3.87)", "guest_moves_Å": 7.4, "film's_largest_move_Å": 0.0, "lesser_sites_passed": 1}], "film's_bonds_changed_at_the_end": "none", "lasting_change_in_the_film_eV": 0.0}}, "cell 2": {"search": "193 pulls and 0 bands met 20 sites and 3 converged saddles, in 4,400 force calls, of which the last 3,552 gained little or nothing.", "barrier_eV": {"r²SCAN": 0.36, "r²SCAN+rVV10": 0.32, "PBEsol": 0.31, "HSE06": 0.48, "DD-PBE0": 0.47}, "r²SCAN": {"lowest_site": {"film's_bonds_changed": "none", "neighbours_Å": "none (the nearest is O at 3.68)", "guest's_Bader_charge_e": 0.07, "cell's_moment_μB": 0, "highest_filled_level": {"over_the_film's_valence_edge_eV": 2.67, "share_on_the_guest": 0.86}, "film's_strain_energy_eV": 0.0, "atoms_within_3.6_Å_of_the_guest_xyz": ""}, "highest_top": {"distance_from_the_lowest_site_Å": 4.2, "film's_bonds_changed_since_then": "none", "neighbours_Å": "none (the nearest is O at 2.98)", "guest's_Bader_charge_e": 0.12, "cell's_moment_μB": 0, "highest_filled_level": {"over_the_film's_valence_edge_eV": 3.38, "share_on_the_guest": 0.76}, "film's_strain_energy_eV": 0.05, "atoms_within_3.6_Å_of_the_guest_xyz": "O -1.00 2.73 0.63; O -1.06 -2.58 -1.08; O 2.74 1.43 0.64; O 1.57 -2.74 -0.33; O -2.40 1.10 2.08; O 1.24 3.19 -0.65; Si 0.18 -3.50 -0.61"}, "hops": [{"top_eV": 0.06, "neighbours_at_the_top_Å": "none (the nearest is O at 3.69)", "next_site_eV": 0.01, "neighbours_there_Å": "none (the nearest is O at 3.56)", "guest_moves_Å": 1.5, "film's_largest_move_Å": 0.1, "lesser_sites_passed": 5}, {"top_eV": 0.36, "neighbours_at_the_top_Å": "none (the nearest is O at 2.98)", "next_site_eV": 0.02, "neighbours_there_Å": "none (the nearest is O at 3.67)", "guest_moves_Å": 8.3, "film's_largest_move_Å": 0.1, "lesser_sites_passed": 1}, {"top_eV": 0.06, "neighbours_at_the_top_Å": "none (the nearest is O at 3.69)", "next_site_eV": 0.03, "neighbours_there_Å": "none (the nearest is O at 3.75)", "guest_moves_Å": 4.0, "film's_largest_move_Å": 0.0, "lesser_sites_passed": 1}], "film's_bonds_changed_at_the_end": "none", "lasting_change_in_the_film_eV": 0.0}}}, "run_times": ["further relaxations at one charge, in r²SCAN at the searches' cutoff, in our DFT code, 2 runs (109 atoms): 40 to 48 s each on one H100.", "a stretch of the search for hops, in r²SCAN at the searches' cutoff, in our DFT code, 2 runs (109 atoms): 404 s each on one H100.", "single points in r²SCAN, with the search for lower states, in our DFT code, 4 runs (108 to 109 atoms): 99 to 339 s each on 8 vCPUs (AMD EPYC 9755).", "single points in r²SCAN, then r²SCAN+rVV10, then PBEsol, with the search for lower states, in our DFT code, 4 runs (109 atoms): 83 to 137 s each on 8 vCPUs (AMD EPYC 9755).", "single points in HSE06, then DD-PBE0, with the search for lower states, in our DFT code, 4 runs (109 atoms): 14 to 19 s each on one H100.", "relaxations of the film with the guest taken out, in r²SCAN at the searches' cutoff, in our DFT code, 2 runs (108 atoms): 51 to 73 s each on 4 vCPUs (AMD EPYC 9755)."]}